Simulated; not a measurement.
{"formula": "Ni3(PO4)2", "space_group": "P-1", "property": "relaxed structure and formation energy", "method": {"name": "r²SCAN+U (U = 2.4 eV on Ni)", "program": "dft", "known_error": "On oxides and halides with a U in our tests, it missed measured formation enthalpies by 0.03 eV per atom and volumes by 1% on average. Its competing phases and elements may have used any of our builds. Put on one zero, their energies agreed within 0.13 meV per atom in nine of ten, but about one magnetic run in fifty ended in another state."}, "notes": ["The hull is built from a list of measured and predicted phases of these elements, in the same method. Most of those were relaxed by a learned potential and then loosely by DFT, which in a few left the potential's cell as it was.", "The energies of the metals with a U, and of O₂, F₂ and Cl₂, each have a shift that is fitted to measured formation enthalpies.", "A label such as Ni1 counts that element's sites, in the structure's order.", "The formation energy is relative to Ni's fitted energy, black P (measured enthalpies usually start from red P or else from white P, which lies higher) and O₂'s fitted energy.", "Its gap is called direct or indirect in the zone of the magnetic cell, which is twice as large as the crystal's primitive cell and folds its bands.", "In our tests on oxides of divalent Mn or Ni, the gap in r²SCAN with a U was mostly too narrow, by up to 1.8 eV.", "r²SCAN+U can choose the wrong magnetic order, or give one to a crystal that really has none."], "caution": "Some of these results are doubtful; see the notes after them.", "structure": {"cell": {"a": 4.839, "b": 5.189, "c": 6.375, "alpha": 74.82, "beta": 87.43, "gamma": 66.96}, "sites": [["Ni", "1a", 0, 0, 0], ["Ni", "2i", 0.3044, 0.2408, 0.3002], ["P", "2i", 0.3551, 0.3723, 0.7772], ["O", "2i", 0.1379, 0.6881, 0.6902], ["O", "2i", 0.2487, 0.2268, -0.0093], ["O", "2i", 0.3274, 0.6365, 0.1786], ["O", "2i", 0.3839, 0.1847, 0.6186]], "relaxed_in": "r²SCAN+U (U = 2.4 eV on Ni)", "before_relaxation": {"source": "a calculated one from the Open Quantum Materials Database", "space_group": "P-1", "cell": {"a": 4.803, "b": 5.205, "c": 6.275, "alpha": 71.37, "beta": 85.5, "gamma": 68.56}, "sites": [["Ni", "1a", 0, 0, 0], ["Ni", "2i", 0.2858, 0.2408, 0.3129], ["P", "2i", 0.3579, 0.3627, 0.7745], ["O", "2i", 0.1516, 0.6739, 0.6575], ["O", "2i", 0.2361, 0.2314, 0.0043], ["O", "2i", 0.3248, 0.6392, 0.185], ["O", "2i", 0.3754, 0.1565, 0.6363]]}}, "values": {"formation_energy_eV_per_atom": -1.944, "energy_above_hull_meV_per_atom": 52, "band_gap_eV": 2.88, "gap_is_direct": false, "least_direct_gap_eV": 2.91, "density_g_per_cm3": 4.28, "volume_Å3_per_atom": 10.91, "magnetic_order": "antiferromagnetic", "kind_of_order_is_decided_in_this_method": true, "net_moment_μB_per_formula_unit": 0.0, "dimensions_of_bonding": 3, "is_polar": false, "nearest_neighbours_Å": {"P–O": 1.52, "Ni–O": 1.98}, "neighbours": {"Ni1": "6 O (2 at 1.98, 2 at 2.02 and 2 at 2.77 Å) [NiO₄ square; 2 more O at 3.17 Å]", "Ni2": "5 O at 2.01 to 2.07 Å [distorted NiO₅ trigonal bipyramid]", "P": "4 O at 1.52 to 1.56 Å", "O1": "1 P at 1.52 Å and 2 Ni at 2.03 and 2.77 Å", "O2, O3 and O4": "1 P at 1.54 to 1.56 Å and 2 Ni at 1.98 to 2.07 Å"}, "shortest_distances_of_other_pairs_Å": {"Ni–Ni": 3.12}, "lowest_mixture_of_other_formulas": [{"formula": "Ni2P2O7", "space_group": "P2_1/c", "share_of_atoms": 0.846, "formation_energy_eV_per_atom": -2.1, "structure_is_from": "the Materials Project"}, {"formula": "NiO", "space_group": "Fm-3m", "share_of_atoms": 0.154, "formation_energy_eV_per_atom": -1.234, "structure_is_from": "the Materials Project"}], "energy_above_that_mixture_meV_per_atom": 22}, "measured": ["Measured on Ni3(PO4)2 (P21/c): band gap 4.74 eV (powder, diffuse reflectance).", "Measured on Ni3P2O8 (P21/c): volume 10.65 Å³/atom (diffraction)."], "notes_on_the_results": {"notes": ["DFT reaches this structure both by itself and after a learned potential has taken the relaxation's first steps. No distortion of lower symmetry was looked for, except any that an order of spins or orbitals brings, so the crystal may be unstable against one.", "Through its 6 O, Ni1 shares edges with 2 Ni, and corners with 2 Ni (Ni–O–Ni 126°) and 6 P. Through its 5 O, Ni2 shares edges with 2 Ni, and corners with 1 Ni (Ni–O–Ni 126°) and 5 P. Through its 4 O, P shares corners with 8 Ni.", "The crystal lies 52 meV per atom above another structure of this formula, a measured one (COD 9005770) in space group P2_1/c. That structure has a formation energy of −1.996 eV per atom and 10.7 Å³ per atom, and is listed with 26 atoms in its primitive cell. On its own mesh of k-points, that structure's gap is 4.0 eV in r²SCAN+U (a full calculation may find another magnetic order, and a gap that differs by about 1 eV).", "Occupations of the d shells' natural orbitals, out of 1 for each spin, with U = 2.4 eV on Ni: Ni1, majority 1.00 × 3, 0.99 × 2 and minority 1.00 × 3, 0.17, 0.06; Ni2, majority 1.00 × 4, 0.99 and minority 1.00 × 3, 0.13, 0.09.", "The electrons with a U may settle in several states, and this is the lowest that a search found in this cell."]}, "run_times": {"relaxation_and_ground_state": ["The learned potential PET-OMat, first guess at the structure, which DFT may not use (13 atoms): 9 s on 4 vCPUs (AMD EPYC).", "r²SCAN+U single point, 16 runs (13 atoms): from 11 s (75 k-points, light settings) to 55 s (75 k-points, spin-polarised) on 4 vCPUs (AMD EPYC), summing to 6.1 min.", "r²SCAN+U single point, 21 runs (spin-polarised): from 7 s (26 atoms, 24 k-points, light settings) to 28 s (26 atoms, 147 k-points) on 16 vCPUs (AMD EPYC), summing to 4.2 min.", "r²SCAN+U search for the lowest filling of the orbitals, 3 runs (spin-polarised, light settings): from 21 s (26 atoms, 12 k-points) to 79 s (13 atoms, 18 k-points) on 4 vCPUs (AMD EPYC), summing to 2.9 min.", "r²SCAN+U relaxation, 2 runs (13 atoms, spin-polarised, 7 steps): 16 s (48 k-points) and 22 s (75 k-points) on 16 vCPUs (AMD EPYC).", "r²SCAN+U single point with band energies, 2 runs (26 atoms, 147 k-points, spin-polarised): 20 s (bands at 14 k-points) and 44 s (bands at 143 k-points) on 16 vCPUs (AMD EPYC).", "Together these used 2.2 vCPU-hours."]}}